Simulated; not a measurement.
{"formula": "C10H23NOZn", "space_group": "P-1", "property": "refractive index and optical absorption", "method": {"name": "r²SCAN+rVV10 by independent particles, moved to HSE06's gap, without excitons, local fields, phonons or spin–orbit coupling", "program": "dft", "known_error": "In our tests on three crystals of molecules or rare-gas atoms the refractive index was 6 to 9% too high, partly because their relaxed cells are denser than the measured ones."}, "notes": ["The onsets rest on HSE06's gap, which is too narrow in such crystals, and leave out excitons, which lower a real edge and so take back much of that error, or reverse it. In our two tests, that gap lay 0.3 and 0.4 eV above the measured edge of absorption.", "The remaining notes are on the crystal's structure and ground state.", "In a crystal of molecules, the gap in r²SCAN+rVV10 was typically 35 to 45% narrower than by G₀W₀ in our tests."], "caution": "The crystal's structure or ground state is in some doubt; see the notes after the results.", "values": {"refractive_index_at_long_wavelengths": 1.6, "electronic_permittivity": 2.55, "refractive_index_at_589_nm": 1.61, "refractive_index_at_589_nm_by_polarisation": {"at 30° from a": 1.6, "at 22° from b": 1.61, "at 46° from c": 1.62}, "birefringence_at_long_wavelengths": 0.017, "birefringence_at_589_nm": 0.019, "abbe_number": 57, "onset_of_direct_absorption_at_1_per_μm_eV": 5.44, "onset_above_band_gap_eV": 0.13, "onset_of_direct_absorption_at_10_per_μm_eV": 6.71, "direct_absorption_at_589_nm_per_μm": 0, "efficiency_of_an_ideal_solar_cell_0.5_μm_thick_by_direct_absorption_percent": 0.0}, "structure": {"cell": {"a": 8.625, "b": 8.487, "c": 9.378, "alpha": 70.04, "beta": 76.15, "gamma": 62.57}, "sites": [["N", "2i", 0.253, 0.1399, 0.2236], ["H", "2i", 0.0185, 0.171, 0.3768], ["H", "2i", 0.0421, 0.3933, 0.1333], ["H", "2i", 0.0977, -0.0079, 0.286], ["H", "2i", 0.0999, 0.3394, 0.4388], ["H", "2i", 0.1036, 0.212, 0.0479], ["H", "2i", 0.1428, 0.4972, 0.2714], ["H", "2i", 0.1239, 0.881, 0.0259], ["H", "2i", 0.209, -0.0352, 0.4345], ["H", "2i", 0.1273, 0.112, 0.7798], ["H", "2i", 0.2376, 0.3297, 0.0065], ["H", "2i", 0.2714, 0.4031, 0.425], ["H", "2i", 0.2113, 0.7015, 0.9345], ["H", "2i", 0.2231, 0.9446, 0.6748], ["H", "2i", 0.2, 0.4195, 0.7089], ["H", "2i", 0.3172, 0.6832, 0.084], ["H", "2i", 0.3234, 0.092, 0.6603], ["H", "2i", 0.4024, 0.0963, 0.3869], ["H", "2i", 0.2758, 0.5319, 0.7837], ["H", "2i", 0.4219, 0.6099, 0.3447], ["H", "2i", 0.2659, 0.5929, 0.586], ["H", "2i", 0.4123, 0.377, 0.0803], ["H", "2i", 0.4938, 0.7118, 0.4317], ["H", "2i", 0.5094, 0.3446, 0.2372], ["Zn", "2i", 0.4575, 0.8958, 0.1557], ["C", "2i", 0.1374, 0.0641, 0.3373], ["C", "2i", 0.1529, 0.2781, 0.0963], ["C", "2i", 0.2037, 0.3721, 0.3608], ["C", "2i", 0.2453, 0.7783, 0.9855], ["C", "2i", 0.2514, 1.0136, 0.7382], ["C", "2i", 0.3365, 0.2131, 0.2931], ["C", "2i", 0.2977, 0.4755, 0.6881], ["C", "2i", 0.3555, 0.8746, 0.8728], ["C", "2i", 0.4737, 0.2731, 0.1815], ["C", "2i", 0.5149, 0.6713, 0.3266], ["O", "2i", 0.3903, 0.9709, 0.9484]], "relaxed_in": "r²SCAN+rVV10", "starting_structure": "a measured one from the Crystallography Open Database"}, "ground_state": {"method": "r²SCAN+rVV10", "program": "dft", "energy_above_hull_meV_per_atom": 102, "magnetic_order": "none"}, "notes_on_the_results": {"notes": ["Every transition is moved up by 1.02 eV, which makes the least direct gap 5.31 eV, as in HSE06. That is also its band gap.", "The transition across r²SCAN+rVV10's least direct gap, at Γ, is weak: its Kane energy 2|p|²/m is 0.20 eV, as a mean over polarisations. The first transition at that point whose mean Kane energy is 1 eV or more lies 2.91 eV higher.", "Some polarisation reaches 1 per μm at 5.33 eV, and at 6.09 eV all of them do, a spread of 0.76 eV. The first polarisation lies at 45° from c and the last at 27° from b, 87° apart.", "The remaining notes are on the crystal's structure and ground state.", "The crystal's relaxation moved far from the starting structure.", "Its volume ends 7% smaller than in the measured structure from which it began. The calculation leaves out thermal and zero-point expansion."]}, "run_times": {"this_property": ["HSE06 single point with band energies (72 atoms, 12 k-points, bands at 6 k-points): 38 s on 16 vCPUs (AMD EPYC).", "r²SCAN+rVV10 single point with independent-particle optics (72 atoms, 36 k-points, 239 bands, k·p interpolation between the k-points): 49 s on 16 vCPUs (AMD EPYC).", "r²SCAN+rVV10 single point with independent-particle optics (72 atoms, 36 k-points, 1 k-point for the optics, 101 empty bands): 34 s on 16 vCPUs (AMD EPYC).", "Together these used 32 vCPU-minutes."]}}